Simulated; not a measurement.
{"formula": "Zn3Al2Se6", "space_group": "R3", "property": "elastic stiffness", "method": {"name": "r²SCAN, from the stresses under strains of about 1% with the atoms relaxed, at 0 K", "program": "dft", "known_error": "In our tests of r²SCAN on semiconductors and insulators without moments, the bulk modulus was typically 6% from the measured one (167 crystals), and the shear modulus 4%, mostly too high (57)."}, "notes": ["The constants are the independent ones, in Voigt's notation, with x along a and y in the plane of a and b.", "The first three moduli are a polycrystal's, as Hill's means of Reuss's and Voigt's bounds, and they give the sound speeds and the Debye temperature. The hydrostatic bulk modulus is a single crystal's, in the limit of zero pressure. The minimum conductivity is Cahill's estimate of what vibrations alone would carry in the same solid fully disordered, at high temperature, and isn't the crystal's.", "An elastically stable crystal can still have unstable vibrations.", "The remaining notes are on the crystal's structure and ground state.", "The gap in r²SCAN is typically 20 to 30% too narrow, by our tests."], "values": {"bulk_modulus_GPa": 46.2, "shear_modulus_GPa": 26.0, "young_modulus_GPa": 65.6, "poisson_ratio": 0.26, "elastically_stable": true, "elastic_constants_GPa": {"C11": 78.0, "C12": 30.2, "C13": 23.7, "C33": 107, "C44": 23.3, "C14": 0.1, "C15": -0.2}, "density_g_per_cm3": 4.56, "hydrostatic_bulk_modulus_GPa": 46.0, "bulk_modulus_bounds_GPa": [46.0, 46.5], "shear_modulus_bounds_GPa": [25.5, 26.5], "universal_anisotropy_index": 0.2, "bulk_over_shear_modulus": 1.78, "young_moduli_along_x_y_z_GPa": [64.2, 64.2, 96.5], "linear_compressibilities_along_x_y_z_per_TPa": [7.97, 7.97, 5.82], "longitudinal_sound_speed_km_per_s": 4.21, "transverse_sound_speed_km_per_s": 2.39, "mean_sound_speed_km_per_s": 2.65, "debye_temperature_K": 274, "minimum_lattice_thermal_conductivity_W_per_m_K": 0.6}, "structure": {"cell": {"a": 6.871, "c": 19.322}, "sites": [["Zn", "9b", 0.0058, 0.3153, 0], ["Al", "3a", 0, 0, 0.1646], ["Al", "3a", 0, 0, 0.501], ["Se", "3a", 0, 0, 0.29], ["Se", "3a", 0, 0, 0.6267], ["Se", "3a", 0, 0, 0.9476], ["Se", "9b", 0.0031, 0.3348, 0.1273]], "relaxed_in": "r²SCAN", "starting_structure": "a calculated one, made by putting other elements into a structure from the Materials Project or the Crystallography Open Database and relaxing it with the learned potential PET-OMat"}, "ground_state": {"method": "r²SCAN", "program": "dft", "energy_above_hull_meV_per_atom": 21, "magnetic_order": "none"}, "run_times": {"this_property": ["r²SCAN relaxation in a fixed cell for the elastic constants, 5 runs (11 atoms, 81 k-points): from 9 s (1 step) to 45 s (5 steps) on 16 vCPUs (AMD EPYC), summing to 2.9 min."]}}